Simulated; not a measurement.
{"property": "hyperfine couplings of a paramagnetic defect, as ESR and ENDOR would see them", "host": "rock-salt MgO", "formula": "MgO", "defect": "Pb on a site of Mg", "symbol": "Pb_Mg", "charge": 1, "spin_S": "1/2", "method": "Every coupling is calculated by DFT, and not measured, in the plane-wave PAW program VASP 6.6.1 (a patched build), with the tensors as in Szász, Hornos, Marsman and Gali (Phys. Rev. B 88, 075202). Each is under its method's name: the screened hybrid HSE06; DD-PBE0, an unscreened hybrid with a share of 1/ε∞ = 0.333 of exact exchange (with ε∞ from r²SCAN in our DFT code); the meta-GGA r²SCAN; or the GGA PBEsol. With less exact exchange a trapped carrier tends to spread further. The cell has 160 sites, on r²SCAN's lattice from our DFT code, with the Γ point alone, a cutoff of 405 eV and the PAW files Mg_pv, O and Pb_d. The starting structure and the spin came from an earlier search over sites, shapes and spins, in r²SCAN and HSE06 in our DFT code. HSE06 relaxed it at that spin, aiming at forces under 0.05 eV/Å. Each method was then made self-consistent at that one structure and spin, from HSE06's orbitals. The contact term includes VASP's perturbative term for the core's polarisation at O, which VASP finds with a GGA's potential in every method. It leaves out the frozen core's polarisation at Mg and Pb. The calculation is scalar-relativistic, with no spin–orbit coupling, and so has no g shift and no orbital term. It has no vibrations either. Nuclear spins, moments and abundances are from EasySpin's table, after Stone (IAEA INDC(NDS)-0658 and 0650).", "lab_check": "For nuclei other than transition-metal guests' own, the method passed its check against 73 measured couplings of 45 centres: HSE06's median error in a coupling's size was 7%, with 65 within 30%. DD-PBE0's was 7%, r²SCAN's 10% and PBEsol's 19%. HSE06's median error in 16 measured quadrupole couplings' sizes was 8%, and 58 of 71 centres had the point group of their source's model. Signs weren't checked, and many of the measured values were read from abstracts or from others' tables. Another 8 measured centres have no finished calculation.", "known_error": "In tests in HSE06 on a few centres, the largest coupling of the atom with the most spin changed by up to 7% in a cell twice as large (5 centres, in SiC, AlN, Si₃N₄ and HfO₂), by up to 3% with a higher cutoff and finer grids (9 centres), and by under 1% when relaxed further (10). In the first two of those tests, weaker couplings changed by up to 11% and 6%. All of those were at the Γ point. For five more centres in smaller cells of InGaZnO₄, In₂O₃ and ZnO, three of them at a mean-value point, the higher cutoff and finer grids changed none by over 4%. In narrower gaps the spin reaches further, and the errors are larger: for Se⁺ in Si, in PBEsol, 512 sites on a mesh changed the nearest Si's coupling by about 20%, and a weaker one by over a factor of two. Each PAW file was tested on a few small radicals or free ions, against all-electron X2C in PySCF in the same functional, with the coupling's operator by our own code. Each isotope below has VASP's error in a for the worst test with s-like spin, and for the worst with pure p or d spin, whose a comes from polarisation alone, where there was such a test. Those errors are percentages of the all-electron HSE06 value, and a positive one lies on the side away from zero. With p or d spin, much of r²SCAN's and PBEsol's difference from HSE06 in a is this error in the core's treatment, so b and the atoms' spins compare the functionals more fairly. The field gradients weren't tested in that way. Quadrupole couplings of B, Zn, Ga, Ge and In may be somewhat off. Searching 47 defects again, with three times the random moves, found a state that was over 0.1 eV lower at 5 of their 154 stable charges (3%), all in oxides.", "definitions": "Couplings are for H = S·A·I, with the state's whole spin S, and include the sign of the isotope's magnetic moment. The isotropic part a is the contact term. The axial part b is half of the dipolar principal value of largest size, so an axial tensor has a + 2b along its axis and a − b across it. At g = 2, 28.0 MHz splits a line by 1 mT. Vzz is the electric field gradient's principal value of largest size, and η is |Vxx − Vyy|/|Vzz|. In the methods other than HSE06, b and Vzz are from the principal values whose axes lie nearest to HSE06's. An atom's spin is the net spin, in electrons, of all the space that is nearer to it than to any other atom, so a vacancy's is shared among its neighbours. The parts by angular momentum are those within its PAW sphere, which misses much of a diffuse orbital and can take in some of a neighbour's. Places are in Å from the defect's middle. They and the axes are in the Cartesian frame of the primitive cell below. A small v is a vacancy.", "structure_in_HSE06": {"in_words": "One Pb lies on a 6-fold site of Mg, with 6 O at 2.24 Å.", "atoms_as_element_x_y_z_spin": ["Pb 0.00 0.00 0.00 0.29", "O 0.00 0.00 -2.24 0.11", "O -2.24 0.00 0.00 0.11", "O 0.00 -2.24 0.00 0.11", "O 2.24 -0.01 0.00 0.11", "O 0.00 2.24 0.00 0.11", "O 0.00 0.00 2.24 0.11"]}, "spin_on_all_atoms_by_element": {"HSE06": {"Mg": 0.02, "O": 0.68, "Pb": 0.29}, "DD-PBE0": {"Mg": 0.02, "O": 0.68, "Pb": 0.3}, "r²SCAN": {"Mg": 0.03, "O": 0.69, "Pb": 0.28}, "PBEsol": {"Mg": 0.05, "O": 0.69, "Pb": 0.26}}, "isotopes": {"²⁰⁷Pb": {"I": "1/2", "γ/2π_MHz/T": 9.034, "natural_abundance_percent": 22.1, "tests_on_radicals": {"with s-like spin": {"all_electron_a_in_HSE06_MHz": 6962, "VASP's_error_percent": {"HSE06": 10, "r²SCAN": 14, "PBEsol": 14}}, "with pure p spin": {"all_electron_a_in_HSE06_MHz": 895, "VASP's_error_percent": {"HSE06": 6, "r²SCAN": 21, "PBEsol": 16}}, "VASP's_error_in_b_in_HSE06_percent": 4}}, "¹⁷O": {"I": "5/2", "γ/2π_MHz/T": -5.774, "Q_barn": -0.0256, "natural_abundance_percent": 0.038, "tests_on_radicals": {"with s-like spin": {"all_electron_a_in_HSE06_MHz": -275, "VASP's_error_percent": {"HSE06": 3, "r²SCAN": 15, "PBEsol": 6}}, "with pure p spin": {"all_electron_a_in_HSE06_MHz": -58.8, "VASP's_error_percent": {"HSE06": 5, "r²SCAN": 69, "PBEsol": 19}}, "VASP's_error_in_b_in_HSE06_percent": 2}}, "²⁵Mg": {"I": "5/2", "γ/2π_MHz/T": -2.608, "Q_barn": 0.199, "natural_abundance_percent": 10.0, "tests_on_radicals": {"with s-like spin": {"all_electron_a_in_HSE06_MHz": -177, "VASP's_error_percent": {"HSE06": 0, "r²SCAN": -6, "PBEsol": 0}}, "VASP's_error_in_b_in_HSE06_percent": 1}}}, "about_the_shells": "No symmetry was imposed on the runs. The approximate point group has those of the crystal's operations that keep the nearby atoms within 0.07 Å (0.2 Å in a flexible network, if its bonds match), and the main spins and their couplings within 15%, in HSE06 or on a mesh if one was run. Spins and tensors are averaged over it, since the supercell and its k-point often have less symmetry than the defect. Where they split like nuclei by more than that, the group found is too low. A shell is the nuclei of one element that lie about as far from the defect's middle and whose principal values match within about 5% of the largest, by symmetry or by chance. Its values are their mean, and its place, neighbours and axis are those of one of them. Only the defect's own atoms, those with the most spin and the most strongly coupled are given, and none that lies nearly as close to the defect's image in the next cell. The values are for one frozen structure, whose spin can be gathered on fewer atoms than ESR finds. A real centre that hops or tunnels between like distortions shows their average, and one on another of the host's sites may differ.", "approximate_point_group": "Oh", "shells": [{"nucleus": "²⁰⁷Pb", "count": 1, "role": "the defect's own and the one with the most spin in HSE06", "place_Å": "0.00 0.00 0.00", "neighbours": "6 O at 2.24 Å", "spin_on_each_atom": {"HSE06": 0.294, "DD-PBE0": 0.302, "r²SCAN": 0.282, "PBEsol": 0.262}, "spin_in_its_sphere_in_HSE06": {"s": 0.334, "p": -0.024, "d": -0.002}, "isotropic_a_MHz": {"HSE06": 41607, "DD-PBE0": 43097, "r²SCAN": 41213, "PBEsol": 36362}, "axial_b_MHz": {"HSE06": 0.0, "DD-PBE0": 0.0, "r²SCAN": 0.0, "PBEsol": 0.0}, "principal_values_in_HSE06_MHz": [41607, 41607, 41607]}, {"nucleus": "¹⁷O", "count": 6, "place_Å": "0.00 0.00 2.24", "from_the_nearest_atom_with_the_most_spin_Å": 2.24, "neighbours": "5 Mg at 2.02 to 2.16 Å and 1 Pb at 2.24 Å", "spin_on_each_atom": {"HSE06": 0.108, "DD-PBE0": 0.109, "r²SCAN": 0.109, "PBEsol": 0.107}, "spin_in_its_sphere_in_HSE06": {"s": 0.009, "p": 0.091}, "isotropic_a_MHz": {"HSE06": -76.5, "DD-PBE0": -80.7, "r²SCAN": -77.9, "PBEsol": -66.0}, "core's_part_of_a_in_HSE06_MHz": 14.4, "axial_b_MHz": {"HSE06": -18.5, "DD-PBE0": -18.8, "r²SCAN": -18.4, "PBEsol": -17.1}, "principal_values_in_HSE06_MHz": [-114, -58.0, -58.0], "axis_of_b_in_HSE06": "0.00 0.00 1.00", "quadrupole_coupling_eQVzz/h_MHz": {"HSE06": -1.68, "DD-PBE0": -1.67, "r²SCAN": -1.65, "PBEsol": -1.66}, "η_in_HSE06": 0.0}, {"nucleus": "²⁵Mg", "count": 6, "place_Å": "0.00 -4.27 0.00", "from_the_nearest_atom_with_the_most_spin_Å": 4.27, "neighbours": "6 O at 2.03 to 2.11 Å", "spin_on_each_atom": {"HSE06": 0.007, "DD-PBE0": 0.007, "r²SCAN": 0.007, "PBEsol": 0.008}, "spin_in_its_sphere_in_HSE06": {"s": 0.002, "p": 0.002, "d": 0.001}, "isotropic_a_MHz": {"HSE06": -3.77, "DD-PBE0": -3.56, "r²SCAN": -3.84, "PBEsol": -4.65}, "axial_b_MHz": {"HSE06": -0.39, "DD-PBE0": -0.39, "r²SCAN": -0.42, "PBEsol": -0.39}, "principal_values_in_HSE06_MHz": [-4.56, -3.38, -3.38], "axis_of_b_in_HSE06": "0.00 1.00 0.00", "quadrupole_coupling_eQVzz/h_MHz": {"HSE06": -3.66, "DD-PBE0": -3.67, "r²SCAN": -3.78, "PBEsol": -3.31}, "η_in_HSE06": 0.0}, {"nucleus": "²⁵Mg", "count": 12, "place_Å": "0.00 -2.16 -2.16", "from_the_nearest_atom_with_the_most_spin_Å": 3.06, "neighbours": "6 O at 2.06 to 2.16 Å", "spin_on_each_atom": {"HSE06": -0.002, "DD-PBE0": -0.002, "r²SCAN": -0.002, "PBEsol": -0.001}, "isotropic_a_MHz": {"HSE06": 0.61, "DD-PBE0": 0.63, "r²SCAN": 0.6, "PBEsol": 0.54}, "axial_b_MHz": {"HSE06": -0.06, "DD-PBE0": -0.06, "r²SCAN": -0.06, "PBEsol": -0.07}, "principal_values_in_HSE06_MHz": [0.71, 0.63, 0.48], "axis_of_b_in_HSE06": "0.00 0.71 0.71", "quadrupole_coupling_eQVzz/h_MHz": {"HSE06": 2.36, "DD-PBE0": 2.38, "r²SCAN": 2.37, "PBEsol": 2.21}, "η_in_HSE06": 0.32}], "agreement_between_methods": {"about": "Each is against HSE06. The overlap is 1 − Σ|s − s′|/Σ(|s| + |s′|) over all atoms, and is 1 where their spins are the same. The counts and the mean are over the shells above that have a principal value of 5 MHz or more in HSE06, and the mean is of the changes' sizes, in the principal value whose axis lies nearest to that of HSE06's largest.", "DD-PBE0": {"overlap_of_the_atoms'_spins": 0.99, "shells_with_the_same_sign_of_a": "2 of 2", "same_strongest_shell": true, "mean_change_in_the_largest_principal_value_percent": 4}, "r²SCAN": {"overlap_of_the_atoms'_spins": 0.99, "shells_with_the_same_sign_of_a": "2 of 2", "same_strongest_shell": true, "mean_change_in_the_largest_principal_value_percent": 1}, "PBEsol": {"overlap_of_the_atoms'_spins": 0.96, "shells_with_the_same_sign_of_a": "2 of 2", "same_strongest_shell": true, "mean_change_in_the_largest_principal_value_percent": 12}}, "host_crystal": {"space_group": "Fm-3m", "primitive_cell_Å": ["2.1019 -2.1019 0.0000", "-2.1019 0.0000 -2.1019", "2.1019 2.1019 0.0000"], "supercell_matrix": [[1, 4, 5], [-1, -2, 3], [3, -2, -1]], "nearest_image_Å": 12.6}, "run_times": ["a rough start in PBEsol or PBEsol+U, an HSE06 relaxation, and the couplings in HSE06 and then in the three other methods, in VASP (160 atoms): 2,359 s on 16 vCPUs (Intel Xeon)."]}